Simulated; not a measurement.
{"formula": "FeCr2IrO8", "space_group": "Cmmm", "property": "optical response and colour of a metal", "method": {"name": "r²SCAN+U (U = 2.5 eV on Fe and 1 eV on Cr)", "program": "dft", "known_error": "In our tests on 21 metals, its reflectance near 633 nm missed the measured one by 4 percentage points in the median, but by 19 to 28 in copper, TiN and AuAl₂, and in an earlier test by 38 in VN."}, "notes": ["The spectrum is that of independent particles, without local fields or spin–orbit coupling. The free electrons' damping isn't calculated, but taken as 0.1 eV. The transitions between bands are smeared by 0.1 eV, and their lifetimes, which would smooth peaks and dips, are left out.", "A reflectance is a flat surface's at normal incidence, and the colour is that of its mirror reflection in daylight. They and ε are means over polarisations. The film is free-standing and has that mean ε, and the sunlight is AM1.5G. The sphere is far smaller than the wavelength, and a value for a range is a mean over photon energy. The dip is the lowest clear local minimum from 390 to 750 nm, and its place is only rough.", "These are the figures of the magnetic order that is given, and can change much with that order. The plasma energy and colour can be far off if the moments are false.", "The lowest plasmon is taken as the first energy at which ε₁ rises through zero with an ε₂ under 2, or under 5 if that zero is sharp. The strongest peak of energy loss can lie far higher. Over 8 eV ε₁ often grazes zero, so the plasmon can be many eV wide, and another zero could have counted. Its energy hasn't been tested against measurement.", "The remaining notes are on the crystal's structure and ground state.", "The magnetic orders were compared without spin–orbit coupling, which is strong on Ir, and can change which is lowest.", "r²SCAN+U can choose the wrong magnetic order, or give one to a crystal that really has none."], "caution": "The crystal's structure or ground state is in some doubt; see the notes after the results.", "values": {"unscreened_plasma_energy_of_free_electrons_eV": 2.36, "least_unscreened_plasma_energy_over_polarisations_eV": 2.06, "polarisation_of_plasmon_and_onset": "along b", "lowest_plasmon_eV": 9.64, "interband_onset_eV": null, "reflectance_percent": {"450 nm": 20, "550 nm": 19, "633 nm": 24, "650 nm": 24}, "permittivity_at_633_nm": {"ε1": 1.9, "ε2": 4.7}, "dip_in_reflectance": {"wavelength_nm": 550, "reflectance_percent": 19}, "interband_ε2": {"0.5 eV": 28, "0.75 eV": 15, "1 eV": 11, "1.25 eV": 8.3, "1.5 eV": 6.0, "2 eV": 4.4, "3 eV": 3.9, "5 eV": 5.7}, "colour_CIELAB": {"L*": 52, "a*": 3, "b*": -1, "C*": 3}, "sunlight_absorbed_by_an_opaque_piece_percent": 66, "daylight_through_a_10_nm_film_percent": 67, "width_of_hyperbolic_range_eV": 0.0, "absorption_of_a_small_sphere_in_water_um2_per_um3": {"400 to 700 nm": 16, "700 to 1350 nm": 15}, "mean_interband_ε2_from_800_to_2500_nm": 12}, "structure": {"cell": {"a": 6.337, "b": 6.371, "c": 5.968}, "sites": [["Fe", "2a", 0, 0, 0], ["Cr", "4l", 0, 0.5, 0.2448], ["Ir", "2d", 0, 0, 0.5], ["O", "4g", 0.3093, 0, 0], ["O", "4h", 0.3037, 0, 0.5], ["O", "8n", 0, 0.2035, 0.2582]], "relaxed_in": "r²SCAN+U (U = 2.5 eV on Fe and 1 eV on Cr)", "starting_structure": "a calculated one from the Alexandria database"}, "ground_state": {"method": "r²SCAN+U", "program": "dft", "energy_above_hull_meV_per_atom": 40, "magnetic_order": "ferrimagnetic"}, "notes_on_the_results": {"notes": ["The free electrons' plasma energy is 2.36 eV (2.1 along a, 2.8 along b and 2.1 along c). The plasmon is given for light polarised along b, where the crystal conducts best. That polarisation's ε₁ first rises through zero at 1.79 eV, but with an ε₂ of 3.4 that is too damped to count as a plasmon. With such a loss a zero counts only if its width is under a fifth of its energy, and this one's width is 0.51 eV. The lowest zero that is sharp, or has little loss, is the plasmon at 9.64 eV.", "Up to 8 eV, the mean ε₂ of the transitions between bands has a local peak of 6.5 at 6.8 eV. For light polarised along b, the ε₂ of the transitions between bands is already over 1 at 0.3 eV, the lowest energy that is looked at, so no onset is given. A clear window, in which it stays under 1 just above the plasmon, is looked for only where the plasmon lies under 5 eV.", "At 633 nm, by axis, ε is 2.0 + 6.9i along a, 0.98 + 3.6i along b and 2.8 + 3.5i along c. Depending on the polarisation, it reflects 31% along a, 21% along b and 18% along c, a contrast of 13 points.", "Between 0.5 and 5 eV, a small sphere of it in water absorbs with its most prominent peak at 1.69 eV, where its cross-section for each volume is 22 μm² per μm³ and ε is −1.5 + 4.1i for the polarisation that absorbs most. By 5 eV that cross-section has risen further, to 30. The sphere's plasmon needs ε₁ near −3.5 and a small ε₂.", "From 7.27 eV to 8 eV, the highest that is looked at, ε₁ is negative for one polarisation and positive for another, and that is the widest of several such stretches. But to count as hyperbolic it has to be larger in size than ε₂ in both, and no such range is 0.05 eV wide. Within that stretch it comes nearest at 7.62 eV, where ε is −0.12 + 4.7i along a, −0.68 + 4.4i along b and 1.1 + 6.7i along c.", "The remaining notes are on the crystal's structure and ground state.", "The crystal comes out as a metal with its U, which suits insulators: a U favours moments, and an order of charges or orbitals that would open a gap can be missed."]}, "run_times": {"this_property": ["r²SCAN+U single point with independent-particle optics (12 atoms, 720 k-points, 180-point k-mesh for the optics, 118 bands, k·p interpolation between the k-points, spin-polarised): 43 s on 16 vCPUs (AMD EPYC)."]}}